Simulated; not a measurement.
{"formula": "LaMnO4", "space_group": "P2_1/c", "property": "orbital make-up of the electronic states", "method": {"name": "r²SCAN+U (U = 1.7 eV on Mn), with Löwdin's projections of the states", "program": "our DFT code", "known_error": "In our tests on eleven compounds of Cr to Ni, VASP's U, which acts on other orbitals than our DFT code's, gave the d states 1 to 9 points more of the valence edge, in one made the lowest empty state another band's, and moved the d states' centre up by up to 0.4 eV and the anion's p down by up to 0.6 in the five where those were compared, while another choice of orbitals often changes a share by 10 to 60% of itself."}, "notes": ["Our DFT code projects the states on free atoms' orbitals, made orthogonal by Löwdin's method, and our own script averages over energy, so counts and shares are approximate.", "A shell's centre is the mean energy of the middle 80% of its filled states, over all its element's atoms, and its marks are the means around their 10% and 90% points. Its count includes its share of the bonds, so a formally empty shell has one too.", "What a shell has below the lowest energy that is counted, as in the 2s bands of N, O and F, is left out, so its count can be short.", "Energies are from the valence-band top, and states are counted down to −12 eV. A shell may have gaps between its marks, so its centre is a mean and needn't be a level. Weight in a distant band can pull a mark far out, and the centre too.", "The U lowers the filled states of the shell that it acts on and raises the empty ones, so these figures depend on its size.", "The shares of the highest filled and the lowest empty state are means over any states that are degenerate with them. Those within 0.3 eV can differ, since a flatter band nearby can outweigh that state.", "The rest of the states lies in shells that aren't named, such as most elements' outer s, or in no orbital, as between the atoms. Most metals' empty p shells aren't projected on, so their neighbours' counts and shares take in part of that weight.", "The d shell of La is wide enough to take in part of the neighbours' states, so its weight in the filled states can be too high.", "The f shell of La is empty in the free atom, so its count is mixed in from other states, and its weight in the filled states depends much on the projection.", "r²SCAN puts the empty f levels of La too low, so their share of the lowest empty states can be too high.", "The remaining notes are on the crystal's structure and ground state.", "In our tests on oxides, the gap in r²SCAN with a U missed measured ones by 0.5 eV on average, and was about as often too wide as too narrow.", "r²SCAN+U can choose the wrong magnetic order, or give one to a crystal that really has none."], "caution": "The crystal's structure or ground state is in some doubt; see the notes after the results.", "structure": {"cell": {"a": 6.666, "b": 7.257, "c": 8.381, "beta": 125.89}, "sites": [["La", "4e", 0.1794, 0.1558, 0.2807], ["Mn", "4e", 0.311, 0.6645, 0.1988], ["O", "4e", 0.1043, 0.6598, 0.6102], ["O", "4e", 0.1821, 0.0015, 0.7525], ["O", "4e", 0.3423, 0.6105, 0.0185], ["O", "4e", 0.394, 0.218, 0.1209]], "relaxed_in": "r²SCAN+U (U = 1.7 eV on Mn)", "starting_structure": "a guess, made by putting other elements into another crystal's structure, and relaxing or resizing it with learned potentials"}, "values": {"filled_shells": {"La 5d": {"electrons_per_atom": 1.1, "centre_eV": -3.73, "lower_mark_eV": -5.3, "upper_mark_eV": -1.6}, "La 4f": {"electrons_per_atom": 0.2, "centre_eV": -2.74, "lower_mark_eV": -4.6, "upper_mark_eV": -1.0}, "Mn 3d": {"electrons_per_atom": 4.8, "centre_eV": -4.5, "lower_mark_eV": -6.0, "upper_mark_eV": -1.0}, "O 2p": {"electrons_per_atom": 4.7, "centre_eV": -3.16, "lower_mark_eV": -5.1, "upper_mark_eV": -1.3}}, "shares_within_0.3_eV_of_the_valence_band_top_percent": {"O 2p": 66, "Mn 3d": 29, "La 5d": 1, "La 4f": 1, "the rest": 2}, "shares_within_0.3_eV_of_the_conduction_band_bottom_percent": {"Mn 3d": 50, "O 2p": 40, "La 5d": 3, "La 4f": 3, "the rest": 5}, "shares_of_the_highest_filled_state_percent": {"O 2p": 66, "Mn 3d": 30, "La 4f": 1, "La 5d": 1, "the rest": 3}, "shares_of_the_lowest_empty_state_percent": {"Mn 3d": 54, "O 2p": 35, "La 5d": 3, "La 4f": 2, "the rest": 6}, "other_spins_edge_below_the_valence_band_top_eV": 1.2, "other_spins_edge_above_the_conduction_band_bottom_eV": 0.96, "top_and_bottom_have_opposite_spins": false}, "ground_state": {"method": "r²SCAN+U", "program": "our DFT code", "energy_above_hull_meV_per_atom": 61, "magnetic_order": "ferromagnetic", "kind_of_order_is_decided_in_this_method": false}, "notes_on_the_results": {"notes": ["The remaining notes are on the crystal's structure and ground state.", "The magnetic order is undecided, since the lowest states are too close to rank with confidence.", "The gap depends on the order: in r²SCAN+U and on the same k-points, another state, with opposed spins and no net moment, has a gap that is 0.28 eV wider.", "The electrons with a U may settle in several states, and this is the lowest that a search found in this cell."]}, "run_times": {"this_property": ["Our DFT code, r²SCAN+U single point with density of states (24 atoms, 4×4×4 k-mesh, 576-point k-mesh for the density of states, spin-polarised): 2.2 min on 16 vCPUs (AMD EPYC)."]}}